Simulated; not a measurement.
{"formula": "YAgZn", "space_group": "C2/m", "property": "optical response and colour of a metal", "method": {"name": "r²SCAN", "program": "dft", "known_error": "In our tests on 21 metals, its reflectance near 633 nm missed the measured one by 4 percentage points in the median, but by 19 to 28 in copper, TiN and AuAl₂, and in an earlier test by 38 in VN."}, "notes": ["The spectrum is that of independent particles, without local fields or spin–orbit coupling. The free electrons' damping isn't calculated, but taken as 0.1 eV. The transitions between bands are smeared by 0.1 eV, and their lifetimes, which would smooth peaks and dips, are left out.", "A reflectance is a flat surface's at normal incidence, and the colour is that of its mirror reflection in daylight. They and ε are means over polarisations. The film is free-standing and has that mean ε, and the sunlight is AM1.5G. The sphere is far smaller than the wavelength, and a value for a range is a mean over photon energy.", "r²SCAN puts the filled d bands of Ag too high, so any transitions from them begin too low, in a true metal by some tenths of an eV.", "The lowest plasmon is taken as the first energy at which ε₁ rises through zero with an ε₂ under 2, or under 5 if that zero is sharp. The strongest peak of energy loss can lie far higher. Over 8 eV ε₁ often grazes zero, so the plasmon can be many eV wide, and another zero could have counted. Its energy hasn't been tested against measurement."], "structure": {"cell": {"a": 10.13, "b": 4.597, "c": 7.087, "beta": 130.85}, "sites": [["Y", "4i", 0.0405, 0, 0.2907], ["Ag", "4i", 0.329, 0, 0.2767], ["Zn", "4i", 0.3383, 0, 0.8812]], "relaxed_in": "r²SCAN", "starting_structure": "a calculated one from the Alexandria database"}, "values": {"unscreened_plasma_energy_of_free_electrons_eV": 4.1, "least_unscreened_plasma_energy_over_polarisations_eV": 3.58, "polarisation_of_plasmon_and_onset": "in the direction in which the crystal conducts best", "lowest_plasmon_eV": 11.98, "interband_onset_eV": null, "reflectance_percent": {"450 nm": 47, "550 nm": 54, "633 nm": 66, "650 nm": 67}, "permittivity_at_633_nm": {"ε1": -9.4, "ε2": 11}, "interband_ε2": {"0.5 eV": 86, "0.75 eV": 60, "1 eV": 39, "1.25 eV": 26, "1.5 eV": 17, "2 eV": 10, "3 eV": 6.5, "5 eV": 7.0}, "plasmonic_quality_−ε1/ε2_at_633_nm": 0.87, "colour_CIELAB": {"L*": 80, "a*": 4, "b*": 9, "C*": 10}, "sunlight_absorbed_by_an_opaque_piece_percent": 34, "daylight_through_a_10_nm_film_percent": 40, "width_of_hyperbolic_range_eV": 0.0, "absorption_of_a_small_sphere_in_water_um2_per_um3": {"400 to 700 nm": 29, "700 to 1350 nm": 4.8}, "mean_interband_ε2_from_800_to_2500_nm": 42}, "ground_state": {"method": "r²SCAN", "program": "dft", "energy_above_hull_meV_per_atom": 32, "magnetic_order": "none"}, "notes_on_the_results": {"notes": ["The free electrons' plasma energy is 4.10 eV (4.4 along b, 4.3 at 11° from c and 3.6 at 30° from a). The plasmon is given for light polarised in the direction in which the crystal conducts best. That polarisation's ε₁ first rises through zero at 2.69 eV, but with an ε₂ of 6.7 that is too damped to count as a plasmon. The lowest zero that is sharp, or has little loss, is the plasmon at 11.98 eV.", "Up to 8 eV, the mean ε₂ of the transitions between bands has a local peak of 7.8 at 5.4 eV. For light polarised in the direction in which the crystal conducts best, the ε₂ of the transitions between bands is already over 1 at 0.3 eV, the lowest energy that is looked at, so no onset is given. A clear window, in which it stays under 1 just above the plasmon, is looked for only where the plasmon lies under 5 eV.", "At 633 nm, depending on the polarisation, the reflectance runs from 62 to 70%, a contrast of 8 points.", "Between 0.5 and 5 eV, a small sphere of it in water absorbs with its most prominent peak at 4.56 eV, where its cross-section for each volume is 67 μm² per μm³ and ε is −1.2 + 4.0i for the polarisation that absorbs most. The sphere's plasmon needs ε₁ near −3.5 and a small ε₂.", "From 2.69 eV to 4.78 eV, ε₁ is negative for one polarisation and positive for another, and that is the widest of several such stretches. But to count as hyperbolic it has to be larger in size than ε₂ in both, and no such range is 0.05 eV wide. Within that stretch it comes nearest at 3.48 eV, where ε is −2.2 + 5.9i at 4° from a and 2.2 + 7.0i along b."]}, "run_times": {"this_property": ["r²SCAN single point with independent-particle optics (6 atoms, 500 k-points, 250-point k-mesh for the optics, 91 bands, k·p interpolation between the k-points): 2.1 min on 4 vCPUs (Intel Xeon)."]}}